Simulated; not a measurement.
{"formula": "PbTbCuSe3", "space_group": "Pnma", "property": "band gap under pressure", "method": {"name": "r²SCAN, from cells of slightly less and more volume with the shape and atoms relaxed, at 0 K", "program": "our DFT code", "known_error": "In our tests of r²SCAN on nine mostly stiff crystals without moments, the gap's dE/d ln V was on average 1.0 eV from the measured one and its dE/dP 7 meV per GPa, though a soft crystal's error per GPa can be many times that; none of those tests used our PAW files with 4f in the core."}, "notes": ["With 4f held in the core, the band edges are those of the other electrons, and the real crystal may have a 4f level between them.", "The slopes leave out spin–orbit coupling, which can change them.", "The remaining notes are on the crystal's structure and ground state.", "Tb is calculated as trivalent, with its 4f electrons held in the core, so their moment and levels are left out. Its PAW file is pslibrary's, regenerated with an added f projector that was set by agreement with VASP.", "r²SCAN puts Cu's and Ag's filled d levels too high, so such a compound's gap is typically 0.6 to 1.1 eV too narrow, and can close.", "With spin–orbit coupling a gap in r²SCAN is usually too narrow, so it needn't be nearer the real one than the gap without."], "caution": "Some of these results are doubtful; see the notes after them.", "values": {"gap_slope_with_pressure_meV_per_GPa": -7.7, "gap_slope_with_log_volume_eV": 0.4, "least_direct_gap_slope_with_log_volume_eV": -0.56, "hydrostatic_bulk_modulus_GPa": 52.3}, "structure": {"cell": {"a": 10.653, "b": 4.06, "c": 13.563}, "sites": [["Pb", "4c", 0.2207, 0.25, 0.004], ["Tb", "4c", 0.4792, 0.25, 0.2422], ["Cu", "4c", 0.2648, 0.25, 0.7217], ["Se", "4c", 0.0914, 0.25, 0.606], ["Se", "4c", 0.2334, 0.25, 0.3294], ["Se", "4c", 0.4525, 0.25, 0.6155]], "relaxed_in": "r²SCAN", "starting_structure": "a calculated one from the Materials Project"}, "ground_state": {"method": "r²SCAN", "program": "Our DFT code, and our DFT code for spin–orbit coupling", "energy_above_hull_meV_per_atom": 0, "band_gap_eV": 1.52, "band_gap_with_spin_orbit_eV": 1.12, "magnetic_order_without_4f_moments": "none"}, "notes_on_the_results": {"notes": ["With 2% less and more volume (steps of 0.02 in ln V), and the shape and atoms relaxed, the pressure changes by +1.10 and −0.99 GPa, which is a bulk modulus of 52.3 GPa. Each 1% of volume changes a by 0.32%, b by 0.27% and c by 0.42%.", "The r²SCAN gap changes by −7 meV when squeezed and by +9 meV when stretched, so dE/d ln V is 0.40 eV and dE/dP is −7.7 meV per GPa.", "The least direct gap changes by +10 meV when squeezed and by −12 meV when stretched, so its dE/d ln V is −0.56 eV and its dE/dP is 10.6 meV per GPa.", "A slope of under 1 eV in the volume is within the method's error, so even its sign is unsure.", "The remaining notes are on the crystal's structure and ground state.", "The earlier builds can't add it with PAW files that hold 4f electrons in the core. The two runs' gaps are 1.11 eV with the coupling and 1.51 eV without it, and the gap that is given adds that change to the ground state's own."]}, "run_times": {"this_property": ["Our DFT code, r²SCAN relaxation in a fixed cell, 6 runs (24 atoms, 72 k-points): from 32 s (3 steps) to 1.7 min (5 steps) on 16 vCPUs, summing to 7.6 min.", "Our DFT code, r²SCAN single point with band energies, 3 runs (24 atoms, 20 k-points, bands at 24 k-points): 11 to 27 s each on 16 vCPUs (AMD EPYC), summing to 54 s.", "Together these used 2.3 vCPU-hours."]}}